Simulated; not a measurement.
{"formula": "Sc4CoRh3", "space_group": "Pmmm", "property": "magnetic moments under pressure", "method": {"name": "r²SCAN, from cells of slightly less and more volume with the shape and atoms relaxed, at 0 K", "program": "dft", "known_error": "In our tests of r²SCAN on three strongly magnetic metals, the net moment's fall with pressure was within 12% of the measured one in two of them, but three times too small in YFe₂, and in 29 crystals whose d ln m/d ln V was 1 or more, another meta-GGA found no magnetic order in half, and typically differed by a factor of two in the rest."}, "notes": ["The remaining notes are on the crystal's structure and ground state.", "r²SCAN puts the magnetic metals Cr, Fe and Co too low in energy beside many of their compounds, so one that has been made can seem unstable, most of all where that element is among its competing phases.", "r²SCAN can give a metal moments that are too large, or that the real one lacks, and can choose the wrong order."], "values": {"log_moment_slope_with_log_volume": 2.06, "hydrostatic_bulk_modulus_GPa": 135}, "structure": {"cell": {"a": 3.183, "b": 4.527, "c": 9.071}, "sites": [["Sc", "1a", 0, 0, 0], ["Sc", "1c", 0, 0, 0.5], ["Sc", "2r", 0, 0.5, 0.246], ["Co", "1f", 0.5, 0.5, 0], ["Rh", "1h", 0.5, 0.5, 0.5], ["Rh", "2s", 0.5, 0, 0.2499]], "relaxed_in": "r²SCAN", "starting_structure": "a calculated one from the Alexandria database"}, "ground_state": {"method": "r²SCAN", "program": "dft", "energy_above_hull_meV_per_atom": 3, "magnetic_order": "antiferromagnetic"}, "notes_on_the_results": {"notes": ["With 2% less and more volume (steps of 0.02 in ln V), and the shape and atoms relaxed, in the same magnetic order, the pressure changes by +2.81 and −2.58 GPa, which is a bulk modulus of 135 GPa. Each 1% of volume changes a by 0.30%, b by 0.34% and c by 0.35%.", "The integral of the spin density's size, which is 0.30 μB per atom, changes by −4.23% when squeezed and by +4.00% when stretched, so d ln m/d ln V is 2.06."]}, "run_times": {"this_property": ["r²SCAN relaxation in a fixed cell, 8 runs (16 atoms, 320 k-points, spin-polarised): from 50 s (1 step) to 1.8 min (2 steps) on 16 vCPUs, summing to 11 min."]}}